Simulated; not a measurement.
{"formula": "Y4COS2", "space_group": "P2/m", "property": "relaxed structure and formation energy", "method": {"name": "r²SCAN", "program": "dft", "known_error": "On compounds other than oxides and halides in our tests, it missed measured formation enthalpies by 0.06 eV per atom and volumes by 1.6% on average. Its competing phases and elements may have used any of our builds. Put on one zero, their energies agreed within 0.13 meV per atom in nine of ten, but about one magnetic run in fifty ended in another state."}, "notes": ["A learned potential took the relaxation's first steps, and DFT finished it. No distortion of lower symmetry was looked for, except any that an order of spins or orbitals brings, so the crystal may be unstable against one.", "The hull is built from a list of measured and predicted phases of these elements, in the same method. Most of those were relaxed by a learned potential and then loosely by DFT, which in a few left the potential's cell as it was.", "In our tests the cohesive energies of 22 transition metals missed by 0.4 eV per atom on average, and a compound carries its elements' errors in proportion.", "The states at the Fermi level are averaged over about 0.1 eV.", "A label such as Y1 counts that element's sites, in the structure's order.", "The formation energy is relative to hcp Y (ferromagnetic in r²SCAN, unlike the real metal; the moments lower that metal by about 40 meV per Y atom), graphite, O₂ molecules and orthorhombic S₈.", "Our list of phases has no other structure of this formula, so none was compared."], "structure": {"cell": {"a": 6.327, "b": 3.677, "c": 6.581, "beta": 108.7}, "sites": [["Y", "2m", 0.2538, 0, 0.785], ["Y", "2n", 0.2334, 0.5, 0.2128], ["C", "1a", 0, 0, 0], ["O", "1e", 0.5, 0.5, 0], ["S", "1f", 0, 0.5, 0.5], ["S", "1g", 0.5, 0, 0.5]], "relaxed_in": "r²SCAN", "before_relaxation": {"source": "a calculated one from the Alexandria database", "space_group": "P2/m", "cell": {"a": 6.346, "b": 3.688, "c": 6.613, "beta": 108.73}, "sites": [["Y", "2m", 0.2533, 0, 0.7849], ["Y", "2n", 0.2336, 0.5, 0.2128], ["C", "1a", 0, 0, 0], ["O", "1e", 0.5, 0.5, 0], ["S", "1f", 0, 0.5, 0.5], ["S", "1g", 0.5, 0, 0.5]]}}, "values": {"formation_energy_eV_per_atom": -2.109, "energy_above_hull_meV_per_atom": 70, "cohesive_energy_eV_per_atom": 6.21, "band_gap_eV": 0.0, "states_at_fermi_level_per_eV_per_atom": 0.31, "unenhanced_sommerfeld_coefficient_mJ_per_K2_per_mol_of_atoms": 0.74, "density_g_per_cm3": 5.13, "volume_Å3_per_atom": 18.12, "magnetic_order": "none", "dimensions_of_bonding": 3, "is_polar": false, "nearest_neighbours_Å": {"Y–C": 2.46, "Y–O": 2.51, "Y–S": 2.75}, "neighbours": {"Y1": "1 C at 2.46 Å, 2 O at 2.53 Å and 3 S (2 at 2.75 and 1 at 2.80 Å) [YCO₂S₃ octahedron, angles 83 to 94°]", "Y2": "2 C at 2.49 Å, 1 O at 2.51 Å, 3 S (1 at 2.75 and 2 at 2.78 Å) and 3 Y (1 at 3.36 and 2 at 3.40 Å) [YC₂OS₃ octahedron, angles 83 to 95°]", "C": "6 Y (2 at 2.46 and 4 at 2.49 Å)", "O": "6 Y (2 at 2.51 and 4 at 2.53 Å)", "S1": "6 Y at 2.75 Å", "S2": "6 Y (4 at 2.78 and 2 at 2.80 Å)"}, "lowest_mixture_of_other_formulas": [{"formula": "Y3CS2", "space_group": "C2/m", "share_of_atoms": 0.75, "formation_energy_eV_per_atom": -1.829, "structure_is_by_analogy": true}, {"formula": "Y2O3", "space_group": "Ia-3", "share_of_atoms": 0.208, "formation_energy_eV_per_atom": -3.871, "structure_is_from": "the Materials Project"}, {"formula": "Y", "share_of_atoms": 0.042}], "energy_above_that_mixture_meV_per_atom": 70}, "notes_on_the_results": {"notes": ["Through its 1 C, 2 O and 3 S, Y1 shares edges with 12 Y, and corners with 6 Y (Y–C/O/S–Y 180°). Through its 2 C, 1 O and 3 S, Y2 shares edges with 12 Y, and corners with 6 Y (Y–C/O/S–Y 180°).", "No lower state came from starting with parallel spins."]}, "run_times": {"relaxation_and_ground_state": ["The learned potential PET-MAD, first guess at the structure, which DFT may not use (8 atoms): 11 s on 4 vCPUs (AMD EPYC).", "r²SCAN single point, 4 runs (8 atoms): from 10 s (240 k-points, light settings) to 14 s (240 k-points, spin-polarised, light settings) on 4 vCPUs (AMD EPYC), summing to 49 s.", "r²SCAN single point (8 atoms, 616 k-points): 9 s on 16 vCPUs (AMD EPYC).", "r²SCAN relaxation (8 atoms, 250 k-points, 5 steps): 7 s on 16 vCPUs (AMD EPYC).", "r²SCAN single point with band energies (8 atoms, 320 k-points, bands at 420 k-points): 9 s on 16 vCPUs (AMD EPYC).", "Together these used 11 vCPU-minutes."]}}